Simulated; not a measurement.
{"formula": "BaPd(SO4)2", "space_group": "C2/m", "property": "dielectric response", "method": {"name": "r²SCAN perturbation theory, at 0 K", "program": "dft", "known_error": "In our tests against measurements, in r²SCAN, electronic permittivities under 5, in transition metals' compounds, were typically 10% off (4 crystals), and static ones under 20 were 4% off (85, mostly measured at room temperature)."}, "notes": ["The indices and the reflectance, at normal incidence, hold well below the gap and above the vibrations, and the polarisability is by Clausius and Mossotti's relation. A single permittivity is a mean over directions, and the single index and the reflectance follow from the mean electronic permittivity. The principal indices are listed lowest first, and the birefringence is their spread.", "Tensors have x along a and y in the plane of a and b, and a Born tensor is that of the atom at its site's listed position, with a row for each direction of the field. An element's sites are numbered in the structure's order.", "The listed frequencies are harmonic, at Γ and transverse, with each degenerate set given once. Stability away from Γ wasn't calculated.", "The remaining notes are on the crystal's structure and ground state.", "In our tests on compounds of Rh, Ir, Pd, Pt or Au with oxygen or a halogen, the gap in r²SCAN was typically 30 to 50% narrower than HSE06's, which may itself be too wide."], "structure": {"cell": {"a": 10.408, "b": 5.069, "c": 8.14, "beta": 118.7}, "sites": [["Ba", "2a", 0, 0, 0], ["Pd", "2c", 0, 0, 0.5], ["S", "4i", 0.406, 0, 0.232], ["O", "4i", 0.285, 0, 0.2724], ["O", "4i", 0.3637, 0, 0.0317], ["O", "8j", 0.0027, 0.2606, 0.314]], "relaxed_in": "r²SCAN", "starting_structure": "a calculated one from the Alexandria database"}, "values": {"static_permittivity": 6.68, "electronic_permittivity": 2.88, "ionic_permittivity": 3.8, "refractive_index": 1.7, "principal_refractive_indices": [1.531, 1.738, 1.81], "birefringence": 0.278, "reflectance_below_the_gap": 0.067, "electronic_polarisability_Å3_per_formula_unit": 17.3, "static_permittivity_tensor": [[6.18, 0, -0.88], [0, 8.29, 0], [-0.88, 0, 5.57]], "electronic_permittivity_tensor": [[2.37, 0, -0.13], [0, 3.28, 0], [-0.13, 0, 3.0]], "born_charges_e": [{"site": "Ba", "mean": 2.78, "tensor": [[2.95, 0, -0.07], [0, 2.52, 0], [-0.3, 0, 2.89]]}, {"site": "Pd", "mean": 1.86, "tensor": [[0.6, 0, -0.38], [0, 2.85, 0], [-0.68, 0, 2.11]]}, {"site": "S", "mean": 3.8, "tensor": [[2.82, 0, -0.3], [0, 5.23, 0], [1.08, 0, 3.35]]}, {"site": "O1", "mean": -1.32, "tensor": [[-1.92, 0, -0.1], [0, -1.06, 0], [-0.46, 0, -1.0]]}, {"site": "O2", "mean": -1.57, "tensor": [[-1.01, 0, 0.37], [0, -1.57, 0], [0.16, 0, -2.13]]}, {"site": "O3", "mean": -1.61, "tensor": [[-0.83, 0.27, 0.13], [0.55, -2.64, 0.94], [-0.14, 0.86, -1.36]]}], "infrared_active_frequencies_cm-1": [75, 86, 108, 117, 128, 189, 201, 305, 340, 412, 526, 573, 615, 684, 940, 954, 1081, 1244], "permittivity_that_each_adds": [0.97, 0.77, 0.16, 0.1, 0.38, 0.26, 0.03, 0.34, 0.06, 0.02, 0.03, 0.05, 0.04, 0.03, 0.35, 0.04, 0.11, 0.06], "other_optical_frequencies_cm-1": [68, 104, 126, 169, 258, 267, 409, 502, 592, 603, 665, 963, 973, 1136, 1242], "highest_polar_longitudinal_frequency_cm-1": 1288}, "ground_state": {"method": "r²SCAN", "program": "dft", "energy_above_hull_meV_per_atom": 25, "magnetic_order": "none"}, "notes_on_the_results": {"notes": ["Of the 3.80 that the ions add to the mean permittivity, 0.97 comes from the vibration at 75 cm⁻¹ (kinetic energy 58% O and 30% Ba), 0.77 from that at 86 cm⁻¹ (68% Ba, 15% Pd and 12% O) and 0.38 from that at 128 cm⁻¹ (66% Ba, 15% Pd and 11% O). The polar vibrations' mean frequency, weighted by what each adds and taken over inverse squares, is 106 cm⁻¹.", "The lowest optical vibration's kinetic energy is 99% O, and the highest one's 56% O and 44% S.", "The structure's symmetry forbids piezoelectricity."]}, "run_times": {"this_property": ["r²SCAN DFPT Γ-point phonons, permittivity and Born charges with their ground state (12 atoms, 100 k-points, further k-points of its own for the field's response): 56 s on 16 vCPUs (Intel Xeon)."]}}